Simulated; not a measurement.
{"formula": "NdIrSi3", "space_group": "I4mm", "property": "phonon-limited electrical resistivity", "method": {"name": "Harmonic phonons and their coupling to the electrons by linear response in r²SCAN, without spin–orbit coupling, and then the Boltzmann equation, whose result our own script scales to the converged plasma energy", "program": "our DFT code", "known_error": "In our tests it gave 0.35 to 1.6 times the measured resistivities of 37 compounds, and typically 0.85 times, but no crystal in those tests has 4f moments."}, "notes": ["The mesh of phonons stands for a supercell 12 Å wide. The electrons' smearing of 0.4 eV, with which the phonons were calculated, can hide a weak charge-density wave. For the sums over the Fermi surface, the phonons and their coupling were interpolated onto a much denser mesh.", "The resistivity that is given without an axis is the inverse of the conductivity's mean over directions, the mean free path is a mean too, and the plasma energy a root mean square.", "The 4f moments of Nd, which would scatter the carriers too, are left out. Spin–orbit coupling is left out, which may matter with Ir.", "In our tests on 20 superconductors, λ in r²SCAN was typically 1.5 times the value inferred from experiment.", "The remaining notes are on the crystal's structure and ground state.", "Nd is calculated as trivalent, with its 4f electrons held in the core, so their moment and levels are left out. Its PAW file is pslibrary's, regenerated with an added f projector that was set by agreement with VASP.", "The ground state's values with spin–orbit coupling are our DFT code's without it, plus the changes that VASP finds in r²SCAN, since our DFT code can't add it with our PAW files that hold 4f electrons in the core."], "values": {"resistivity_300K_microohm_cm": 28, "resistivity_by_axis_300K_microohm_cm": {"a": 27, "c": 28}, "resistivity_rise_300K_percent_per_K": 0.39, "resistivity_77K_microohm_cm": 3.5, "resistivity_of_8nm_wire_along_best_of_three_axes_300K_microohm_cm": 49, "current_weighted_mean_free_path_300K_nm": 7.8, "drude_lifetime_300K_fs": 11, "electronic_thermal_conductivity_by_wiedemann_franz_300K_W_per_m_K": 26, "plasma_energy_eV": 4.1, "plasma_energy_by_axis_eV": {"a": 4.2, "c": 3.9}, "root_mean_square_fermi_speed_1e6_m_per_s": 0.64, "states_of_both_spins_at_fermi_level_per_eV_per_atom": 0.27, "electron_phonon_coupling_lambda": 0.44, "transport_electron_phonon_coupling": 0.43, "phonon_energy_below_which_half_of_the_transport_coupling_lies_meV": 18, "phonon_energy_below_which_half_of_the_resistivity_at_77K_lies_meV": 14}, "structure": {"cell": {"a": 4.246, "c": 9.818}, "sites": [["Nd", "2a", 0, 0, 0], ["Ir", "2a", 0, 0, 0.3445], ["Si", "2a", 0, 0, 0.5848], ["Si", "4b", 0, 0.5, 0.2357]], "relaxed_in": "r²SCAN", "starting_structure": "a calculated one from the Materials Project"}, "ground_state": {"method": "r²SCAN", "program": "our DFT code", "energy_above_hull_meV_per_atom": 0, "magnetic_order_without_4f_moments": "none"}, "notes_on_the_results": {"notes": ["In μΩ cm, the resistivity is 1207 times the transport coupling, λ_tr, over the square of the plasma energy in eV, times 0.92 for how fully 300 K excites the phonons, and times 0.98 for the rest: the current favours the states that scatter least, and the bands change within kT of the Fermi level. The rise with temperature and the value at 77 K are by Ziman's formula, which at 77 K lay 10 to 80% above the full Boltzmann equation in our tests.", "The wire is a square one along c, the best of three directions at right angles, whose walls scatter every electron diffusely. Wires in other directions may differ: in our two tests on cubic metals, they gave up to 7% more in NiAl, and about twice as much in ReO₃.", "The mean free path isn't scaled to the converged plasma energy, and its convergence with the mesh for the Fermi surface wasn't checked. With an eighth of the points on the mesh for the Fermi surface, the resistivity comes out 2% higher, and the wire's differs by 1%. The full mesh's density of states is within 3% of the converged one. The phonons' own mesh wasn't refined. At q = (0.5, 0, 0.5) in the reciprocal axes of the cell that is given, where a distortion would double the primitive cell, the phonons are merely interpolated, so an instability there could be missed."]}, "run_times": {"this_property": ["Our DFT code, r²SCAN single point, 2 runs (5 atoms): 7 s (128 k-points) and 15 s (972 k-points) on 4 vCPUs (AMD EPYC).", "Our DFT code, r²SCAN relaxation (5 atoms, 432 k-points, 4 steps): 10 s on 4 vCPUs (AMD EPYC).", "Our DFT code, r²SCAN DFPT electron–phonon coupling with its ground state, Boltzmann resistivity and Eliashberg equations (5 atoms, 432 k-points, 16-point q-mesh, 8,192-point fine k- and q-mesh): 32 min on 16 vCPUs (AMD EPYC).", "Together these used 8.6 vCPU-hours."]}}